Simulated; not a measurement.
{"formula": "Fe3GaSn2", "space_group": "P6/mmm", "property": "magnetic ground state among collinear orders", "method": {"name": "r²SCAN", "program": "dft", "known_error": "On metals of V to Ni other than oxides and halides in our tests, it told rightly whether a magnet has a net moment or is an antiferromagnet in 82 of 96, made strong magnets' net moments 14% too large on average, and gave moments to 13 of 22 that have no magnetic order. Its competing phases and elements may have used one too. Put on one zero, their energies agreed within 0.13 meV per atom in nine of ten, but about one magnetic run in fifty ended in another state."}, "notes": ["The moments are spins alone, and a site's is that within a sphere whose radius is about 0.4 of its atom's shortest bond.", "The values with spin–orbit coupling rest on a further run, with no atom moved and the spins started along c. All the others leave it out.", "r²SCAN puts the magnetic metals Cr, Fe and Co too low in energy beside many of their compounds, so one that has been made can seem unstable, most of all where that element is among its competing phases. r²SCAN puts grey tin, the reference for Sn, about 0.1 eV per atom too far below white tin, the metal (against the real difference in Mehl et al., arXiv:2010.07168). So a metal's formation energy can be about 0.1 eV too high for each Sn atom, as our fit to measured intermetallics also finds, with a wide scatter. That changes its energy above the hull only where elemental Sn is a competing phase.", "r²SCAN can give a metal moments that are too large, or that the real one lacks, and can choose the wrong order."], "caution": "Some of these results are doubtful; see the notes after them.", "values": {"magnetic_order": "antiferromagnetic", "kind_of_order_is_decided_in_this_method": true, "net_moment_μB_per_formula_unit": 0.0, "site_moments_μB": {"Fe": [2.47, -2.47], "Ga": [0.15, -0.15]}, "with_spin_orbit": {"sizes_of_spin_moments_μB": {"Fe": 2.47}}, "without_it_on_the_same_k_points": {"sizes_of_spin_moments_μB": {"Fe": 2.48}}, "list_of_orders": [{"order": "the ground state's order (spins opposed in none of the Fe–Fe pairs at 2.57 Å, none at 4.44 Å and all at 4.51 Å)", "energy_meV_per_magnetic_atom": -14.6}, {"order": "parallel spins", "energy_meV_per_magnetic_atom": 0}, {"order": "spins opposed in 1/3 of the Fe–Fe pairs at 2.57 Å, 2/3 at 4.44 Å and all at 4.51 Å", "energy_meV_per_magnetic_atom": 104}, {"order": "spins opposed in 1/3 of the Fe–Fe pairs at 2.57 Å, 2/3 at 4.44 Å and none at 4.51 Å", "energy_meV_per_magnetic_atom": 150}]}, "structure": {"cell": {"a": 5.132, "c": 4.511}, "sites": [["Fe", "3f", 0.5, 0, 0], ["Ga", "1a", 0, 0, 0], ["Sn", "2d", "1/3", "2/3", 0.5]], "relaxed_in": "r²SCAN", "starting_structure": "a calculated one, made by putting other elements into a structure from the Materials Project or the Crystallography Open Database and relaxing it with the learned potential PET-OMat"}, "ground_state": {"method": "r²SCAN", "program": "dft", "energy_above_hull_meV_per_atom": 86}, "notes_on_the_results": {"notes": ["By their coarse meshes of k-points, the list's energies can be several meV off.", "Spins are parallel out to 4.44 Å, and opposed in all of the Fe–Fe pairs at 4.51 Å and in none at 5.13 Å. The spins form alternating (001) layers, 4.5 Å apart.", "This is the lowest state found from nine collinear starts. The list's distances and energies, per Fe, are from rougher runs with fewer k-points, on the structure relaxed from parallel spins. With the full k-points, and relaxed only where that promised a gain, this state lies 15.4 meV per Fe below parallel spins. Relaxing this order promised next to no gain, so its structure is the one to which the parallel start relaxed. The list leaves out further states, from +256 up."]}}